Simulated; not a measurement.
{"formula": "Ti2MnAu", "space_group": "P4/mmm", "property": "magnetic moments under pressure", "method": {"name": "r²SCAN, from cells of slightly less and more volume with the shape and atoms relaxed, at 0 K", "program": "dft", "known_error": "In our tests of r²SCAN on three strongly magnetic metals, the net moment's fall with pressure was within 12% of the measured one in two of them, but three times too small in YFe₂, and in 29 crystals whose d ln m/d ln V was 1 or more, another meta-GGA found no magnetic order in half, and typically differed by a factor of two in the rest."}, "notes": ["The values leave out spin–orbit coupling.", "The remaining notes are on the crystal's structure and ground state.", "r²SCAN can give a metal moments that are too large, or that the real one lacks, and can choose the wrong order."], "structure": {"cell": {"a": 2.986, "c": 7.286}, "sites": [["Ti", "2g", 0, 0, 0.2377], ["Mn", "1c", 0.5, 0.5, 0], ["Au", "1d", 0.5, 0.5, 0.5]], "relaxed_in": "r²SCAN", "starting_structure": "a calculated one from the Open Quantum Materials Database"}, "values": {"log_moment_slope_with_log_volume": 1.28, "hydrostatic_bulk_modulus_GPa": 116}, "ground_state": {"method": "r²SCAN", "program": "dft", "energy_above_hull_meV_per_atom": 48, "magnetic_order": "antiferromagnetic"}, "notes_on_the_results": {"notes": ["With 2% less and more volume (steps of 0.02 in ln V), and the shape and atoms relaxed, in the same magnetic order, the pressure changes by +2.43 and −2.22 GPa, which is a bulk modulus of 116 GPa. Each 1% of volume changes a by 0.31% and c by 0.38%.", "The integral of the spin density's size, which is 1.45 μB per atom, changes by −2.61% when squeezed and by +2.51% when stretched, so d ln m/d ln V is 1.28."]}, "run_times": {"this_property": ["r²SCAN relaxation in a fixed cell, 7 runs (8 atoms, 676 k-points, spin-polarised): from 15 s (1 step) to 31 s (3 steps) on 16 vCPUs (AMD EPYC), summing to 2.3 min."]}}